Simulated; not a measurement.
{"series": "XPS lines: N in place of O, in a stack of monoclinic HfO₂(010) between Mo(110) electrodes with 5.6 more O per nm², by its depth", "what_changes": "its depth. The atom with the hole differs too, as each member says", "about": "These values are gathered from the members' own records, and the series may have further members that aren't given here. A pair of members is compared in the methods that have both. The methods disagree on it if two put it in opposite orders, each by more than any stated margin, and it's otherwise too close to tell if one is within that margin. Signs are counted likewise. A percentage is null where the mean size is within the margin. Agreement between methods doesn't show that they're right.", "quantities": [{"quantity": "the change that the defect makes in an atom's Hf 4f binding energy, in eV", "methods_and_checks": ["XPS binding energies by ΔSCF in VASP 6.6.1, with plane waves to 420 eV and PAW potentials, in the meta-GGA r²SCAN, the meta-GGA LAK and the GGA PBEsol, each self-consistent. A binding energy is the total energy with one core electron taken from one atom, less the ground state's, with the atoms held. The valence electrons relax about the hole. The hole is spherical and has no spin, and the other core electrons are frozen, so there are no multiplets, spin–orbit splittings, satellites or widths. The structures were relaxed beforehand in our DFT code's r²SCAN. The runs have the one k-point (¼, ¼, 0), 0.2 eV of Gaussian smearing and no spin. The electron goes to the Fermi level, so the cell stays neutral. The hole's periodic images are removed by this study's own model of a Gaussian charge between grounded plates, with the oxide's calculated optical permittivity. The metal's electrons screen the hole, partly on its own atom, whose gain is counted in the bands within about 1 eV of the Fermi level. Holes are made only in the metal and within about 5.5 Å of it, since in so small a cell a further one and its images can pull the oxide's conduction band down to the Fermi level. The defect has the lowest form that a search found near its site, from starts that were built by rule or proposed by learned potentials. It's named as it was built, and its bonds show what it became. Only a few of the added and near atoms have a hole. Most near ones were picked for a bond to an added atom or for the largest change of their potential in our DFT code, so they aren't typical. The Fermi level sets its charge. Its own images are removed by that model too, with the static permittivity and a charge that is fitted to the far atoms' levels. Each binding energy is calculated as a difference from the same line in a gas. A shift uses no measured value. Against measurements, this study's HSE06 values (r²SCAN's at metals) were off on average by 0.32 eV (28.4%) in 55 shifts of atoms at interfaces or defects (with the right sign in 50 of the 51 of 0.3 eV or more), 0.33 eV (12.1%) in 16 shifts between layers (with the right sign in 16 of the 16 of 0.3 eV or more) and 0.42 eV (42% of a typical shift of 1 eV) in 38 lines counted from another element's or from a metal's Fermi level. Our marks are 25% with nine right signs in ten for each of the first two groups, and 0.5 eV for the third. By those, the first misses. Without GeO₂'s values, whose miss led us to change Ge's PAW file, the first group was 0.29 eV (26.6%) off, and the first misses. 49 more measured values have no calculated one. A measured peak's assignment to a bonding is itself often inferred, and some were measured on another shell, as Ga's and Ge's 3d. As a test of the frozen core, HSE06's shifts between gas molecules were set against all-electron ΔSCF in PySCF: Hf 4f was, on average over 3 shifts, 0.29 eV (21%) too large. Each value is one atom's, in one small model, and atoms of one bonding differ by a few tenths of an eV in a glass. The core is frozen but for the hole."], "members": [{"member": "N in place of O (built at O79), 1.7 Å into the monoclinic HfO₂(010) from the electrode's outer plane at interface 1: Hf91, bonded to the added N, with bonds to six O and one N", "r²SCAN": -0.37, "LAK": -0.37, "PBEsol": -0.32}, {"member": "N in place of O (built at O106), 4.5 Å into the monoclinic HfO₂(010) from the electrode's outer plane at interface 1: Hf90, bonded to the added N, with bonds to five O and one N", "note": "In r²SCAN, LAK and PBEsol the hole on Hf90 in the clean stack takes much of an electron from the metal, so its line is a well-screened state's, up to about 1 eV under the poorly screened one.", "r²SCAN": -0.49, "LAK": -0.5, "PBEsol": -0.47}], "agreement": {"margin": 0.1, "all methods": {"on_each_member's_sign": {"agree": 2, "disagree": 0}, "on_each_pair's_order": {"agree": 1, "disagree": 0}}, "LAK against r²SCAN": {"on_each_member's_sign": {"agree": 2, "disagree": 0}, "on_each_pair's_order": {"agree": 1, "disagree": 0}, "mean_difference": -0.005, "mean_absolute_difference_as_percent_of_the_mean_size": 1.2, "mean_absolute_difference_in_changes_between_members_as_percent_of_their_mean_size": 8.3}, "PBEsol against r²SCAN": {"on_each_member's_sign": {"agree": 2, "disagree": 0}, "on_each_pair's_order": {"agree": 1, "disagree": 0}, "mean_difference": 0.035, "mean_absolute_difference_as_percent_of_the_mean_size": 8.1, "mean_absolute_difference_in_changes_between_members_as_percent_of_their_mean_size": 25.0}}}, {"quantity": "the added atom's N 1s binding energy from the Fermi level, in eV", "methods_and_checks": ["XPS binding energies by ΔSCF in VASP 6.6.1, with plane waves to 420 eV and PAW potentials, in the meta-GGA r²SCAN, the meta-GGA LAK and the GGA PBEsol, each self-consistent. A binding energy is the total energy with one core electron taken from one atom, less the ground state's, with the atoms held. The valence electrons relax about the hole. The hole is spherical and has no spin, and the other core electrons are frozen, so there are no multiplets, spin–orbit splittings, satellites or widths. The structures were relaxed beforehand in our DFT code's r²SCAN. The runs have the one k-point (¼, ¼, 0), 0.2 eV of Gaussian smearing and no spin. The electron goes to the Fermi level, so the cell stays neutral. The hole's periodic images are removed by this study's own model of a Gaussian charge between grounded plates, with the oxide's calculated optical permittivity. The metal's electrons screen the hole, partly on its own atom, whose gain is counted in the bands within about 1 eV of the Fermi level. Holes are made only in the metal and within about 5.5 Å of it, since in so small a cell a further one and its images can pull the oxide's conduction band down to the Fermi level. The defect has the lowest form that a search found near its site, from starts that were built by rule or proposed by learned potentials. It's named as it was built, and its bonds show what it became. Only a few of the added and near atoms have a hole. Most near ones were picked for a bond to an added atom or for the largest change of their potential in our DFT code, so they aren't typical. The Fermi level sets its charge. Its own images are removed by that model too, with the static permittivity and a charge that is fitted to the far atoms' levels. Each binding energy is calculated as a difference from the same line in a gas, and put on an absolute scale by the measured N 1s at 405.56 eV in NH₃ (as given in Huang, J. Chem. Theory Comput., 20, 7990, 2024). A shift uses no measured value. Against measurements, this study's HSE06 values (r²SCAN's at metals) were off on average by 0.32 eV (28.4%) in 55 shifts of atoms at interfaces or defects (with the right sign in 50 of the 51 of 0.3 eV or more), 0.33 eV (12.1%) in 16 shifts between layers (with the right sign in 16 of the 16 of 0.3 eV or more) and 0.42 eV (42% of a typical shift of 1 eV) in 38 lines counted from another element's or from a metal's Fermi level. Our marks are 25% with nine right signs in ten for each of the first two groups, and 0.5 eV for the third. By those, the first misses. Without GeO₂'s values, whose miss led us to change Ge's PAW file, the first group was 0.29 eV (26.6%) off, and the first misses. 49 more measured values have no calculated one. A measured peak's assignment to a bonding is itself often inferred, and some were measured on another shell, as Ga's and Ge's 3d. As a test of the frozen core, HSE06's shifts between gas molecules were set against all-electron ΔSCF in PySCF: N 1s was, on average over 5 shifts, 0.07 eV (2%) off. Each value is one atom's, in one small model, and atoms of one bonding differ by a few tenths of an eV in a glass. The core is frozen but for the hole."], "members": [{"member": "N in place of O (built at O79), 1.7 Å into the monoclinic HfO₂(010) from the electrode's outer plane at interface 1: N256, added, with bonds to two Hf and two Mo", "r²SCAN": 395.92, "LAK": 395.76, "PBEsol": 396.28}, {"member": "N in place of O (built at O106), 4.5 Å into the monoclinic HfO₂(010) from the electrode's outer plane at interface 1: N256, added, with bonds to three Hf", "r²SCAN": 395.66, "LAK": 395.52, "PBEsol": 395.94}], "agreement": {"margin": 0.1, "all methods": {"on_each_member's_sign": {"agree": 2, "disagree": 0}, "on_each_pair's_order": {"agree": 1, "disagree": 0}}, "LAK against r²SCAN": {"on_each_member's_sign": {"agree": 2, "disagree": 0}, "on_each_pair's_order": {"agree": 1, "disagree": 0}, "mean_difference": -0.15, "mean_absolute_difference_as_percent_of_the_mean_size": 0.0, "mean_absolute_difference_in_changes_between_members_as_percent_of_their_mean_size": 7.7}, "PBEsol against r²SCAN": {"on_each_member's_sign": {"agree": 2, "disagree": 0}, "on_each_pair's_order": {"agree": 1, "disagree": 0}, "mean_difference": 0.32, "mean_absolute_difference_as_percent_of_the_mean_size": 0.1, "mean_absolute_difference_in_changes_between_members_as_percent_of_their_mean_size": 30.8}}}, {"quantity": "the change that the defect makes in an atom's O 1s binding energy, in eV", "methods_and_checks": ["XPS binding energies by ΔSCF in VASP 6.6.1, with plane waves to 420 eV and PAW potentials, in the meta-GGA r²SCAN, the meta-GGA LAK and the GGA PBEsol, each self-consistent. A binding energy is the total energy with one core electron taken from one atom, less the ground state's, with the atoms held. The valence electrons relax about the hole. The hole is spherical and has no spin, and the other core electrons are frozen, so there are no multiplets, spin–orbit splittings, satellites or widths. The structures were relaxed beforehand in our DFT code's r²SCAN. The runs have the one k-point (¼, ¼, 0), 0.2 eV of Gaussian smearing and no spin. The electron goes to the Fermi level, so the cell stays neutral. The hole's periodic images are removed by this study's own model of a Gaussian charge between grounded plates, with the oxide's calculated optical permittivity. The metal's electrons screen the hole, partly on its own atom, whose gain is counted in the bands within about 1 eV of the Fermi level. Holes are made only in the metal and within about 5.5 Å of it, since in so small a cell a further one and its images can pull the oxide's conduction band down to the Fermi level. The defect has the lowest form that a search found near its site, from starts that were built by rule or proposed by learned potentials. It's named as it was built, and its bonds show what it became. Only a few of the added and near atoms have a hole. Most near ones were picked for a bond to an added atom or for the largest change of their potential in our DFT code, so they aren't typical. The Fermi level sets its charge. Its own images are removed by that model too, with the static permittivity and a charge that is fitted to the far atoms' levels. Each binding energy is calculated as a difference from the same line in a gas, and put on an absolute scale by the measured O 1s at 539.9 eV in H₂O (as given in Huang, J. Chem. Theory Comput., 20, 7990, 2024). A shift uses no measured value. Against measurements, this study's HSE06 values (r²SCAN's at metals) were off on average by 0.32 eV (28.4%) in 55 shifts of atoms at interfaces or defects (with the right sign in 50 of the 51 of 0.3 eV or more), 0.33 eV (12.1%) in 16 shifts between layers (with the right sign in 16 of the 16 of 0.3 eV or more) and 0.42 eV (42% of a typical shift of 1 eV) in 38 lines counted from another element's or from a metal's Fermi level. Our marks are 25% with nine right signs in ten for each of the first two groups, and 0.5 eV for the third. By those, the first misses. Without GeO₂'s values, whose miss led us to change Ge's PAW file, the first group was 0.29 eV (26.6%) off, and the first misses. 49 more measured values have no calculated one. A measured peak's assignment to a bonding is itself often inferred, and some were measured on another shell, as Ga's and Ge's 3d. Of the shifts in the first two groups, O's 12 were 0.50 eV (32.1%) off. As a test of the frozen core, HSE06's shifts between gas molecules were set against all-electron ΔSCF in PySCF: O 1s was, on average over 15 shifts, 0.02 eV (1%) off. Each value is one atom's, in one small model, and atoms of one bonding differ by a few tenths of an eV in a glass. The core is frozen but for the hole."], "members": [{"member": "N in place of O (built at O79), 1.7 Å into the monoclinic HfO₂(010) from the electrode's outer plane at interface 1: O247, 2.9 Å from the defect's centre, with bonds to two Hf and one Mo", "r²SCAN": -0.1, "LAK": -0.11, "PBEsol": -0.09}, {"member": "N in place of O (built at O106), 4.5 Å into the monoclinic HfO₂(010) from the electrode's outer plane at interface 1: O96, 2.6 Å from the defect's centre, with bonds to four Hf", "r²SCAN": -0.22, "LAK": -0.23, "PBEsol": -0.2}], "agreement": {"margin": 0.1, "all methods": {"on_each_member's_sign": {"agree": 1, "disagree": 0, "too_close_to_tell": 1}, "on_each_pair's_order": {"agree": 1, "disagree": 0}}, "LAK against r²SCAN": {"on_each_member's_sign": {"agree": 1, "disagree": 0, "too_close_to_tell": 1}, "on_each_pair's_order": {"agree": 1, "disagree": 0}, "mean_difference": -0.01, "mean_absolute_difference_as_percent_of_the_mean_size": 6.3, "mean_absolute_difference_in_changes_between_members_as_percent_of_their_mean_size": 0.0}, "PBEsol against r²SCAN": {"on_each_member's_sign": {"agree": 1, "disagree": 0, "too_close_to_tell": 1}, "on_each_pair's_order": {"agree": 1, "disagree": 0}, "mean_difference": 0.015, "mean_absolute_difference_as_percent_of_the_mean_size": 9.4, "mean_absolute_difference_in_changes_between_members_as_percent_of_their_mean_size": 8.3}}}]}